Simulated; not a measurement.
{"material": "a (110) superlattice of rock-salt MgO and ZnO, with 1 and 1 planes of cations in turn, stress-free", "wanted": "its energy against competing phases", "series": ["a (110) superlattice of rock-salt MgO and another oxide, with 1 and 1 planes of cations in turn, stress-free: that oxide changes", "a (hkl) superlattice of rock-salt MgO and ZnO, with 1 and 1 planes of cations in turn, stress-free: the layers' plane changes", "a (110) superlattice of rock-salt MgO and ZnO, stress-free: the number of planes of each changes"], "method": "Plane-wave PAW DFT in VASP 6.6.1 (a patched build, r10), at 0 K and without spin, in a neutral periodic cell, Mg₂Zn₂O₄. It has a cutoff of 600 eV, mostly the GW potentials, a correction for Pulay stress, and 27 k-points, moved a quarter of a step off Γ. The learned potential PET-MAD searched for distortions from 34 shaken starts, and PBEsol relaxed its lowest minimum. Each functional relaxed the atoms and the lattice itself, and went on downhill wherever a vibration at Γ was unstable, alone or with a strain, whose stiffness was taken from the learned potential. So only distortions with this cell's period were tried. Each other phase has its own search and relaxations, in a cell and on a k-mesh of its own. The wurtzite cell had no test of its vibrations in DFT. HSE06's energies are for the r²SCAN+rVV10 structures, as PBEsol's on a fine k-mesh plus the hybrid's change from it on a coarse one.", "definitions": "A formula unit is that of the undoped host, MgO, with its share of any added or missing atoms. Energies have no zero-point or thermal part, and no surfaces. A cell's framework is the bonds of the cations on Mg's sites, up to 1.3 times each one's mean length. The cell counts as its phase while it keeps most of the ideal framework's bonds, gains few others, and keeps roughly its shape, so it may be tilted, distorted, or rebuilt around a dopant. Coordinations are Hoppe's effective ones. Wurtzite includes its flattened form, in which each atom has five bonds. Other compounds of these elements, which weren't tried, may lie lower.", "known_errors": ["Against measurements, where the first method is judged by marks that were set beforehand.", "Whether (Be,Mg)O films grow as rock salt or as wurtzite, in r²SCAN+rVV10, PBEsol, the LDA and HSE06: it's right in 2, 2, 2 and 2 of 2 (mark 100%). That passes.", "No superlattice has a check against measurements.", "No energy of splitting has a check against measurements.", "In four cases, finer k-meshes moved these energies by up to 1.5 meV per formula unit (6% of that difference), and HSE06's by up to 4 meV (1% of that one).", "The learned potential slightly favours polar forms. Of the first 135 cells that were searched again from another seed, two ended lower, by 1 and 4 meV per formula unit. "], "a_formula_unit_could_split_into": {"rock-salt MgO": 0.5, "wurtzite ZnO": 0.5}, "its energy over the compounds into which it could split, in meV per formula unit": {"r²SCAN+rVV10": 68.8, "PBEsol": 95.8, "LDA": 91.3, "HSE06": 125.4, "methods_agree_on_the_sign": "yes"}, "each_phase_in_r²SCAN+rVV10": {"rock-salt": {"space_group": "P4/mmm", "a_b_c_A": [4.229, 4.229, 4.223], "volume_per_formula_unit_A3": 18.88, "mean_bond_A_and_coordination": {"Mg": [2.113, 6.0], "Zn": [2.113, 6.0]}, "framework's_bonds": {"ideal": 24, "lost": 0, "new": 0}, "largest_shift_from_an_ideal_site_A": 0.0, "HSE06_gap_eV": 3.55}, "rock-salt MgO": {"space_group": "Fm-3m", "a_b_c_A": [4.187, 4.187, 4.187], "volume_per_formula_unit_A3": 18.35, "mean_bond_A_and_coordination": {"Mg": [2.093, 6.0]}, "framework's_bonds": {"ideal": 48, "lost": 0, "new": 0}, "largest_shift_from_an_ideal_site_A": 0.0, "HSE06_gap_eV": 6.66}, "wurtzite ZnO": {"space_group": "P6_3mc", "a_b_c_A": [3.227, 3.229, 5.207], "volume_per_formula_unit_A3": 23.5, "mean_bond_A_and_coordination": {"Zn": [1.969, 4.0]}, "framework's_bonds": {"ideal": 16, "lost": 0, "new": 0}, "largest_shift_from_an_ideal_site_A": 0.03, "HSE06_gap_eV": 2.57}}, "run_times": ["a search with the learned potential PET-MAD, 3 runs (8 to 16 atoms): 26 to 43 s each on 16 vCPUs (AMD EPYC).", "PBEsol relaxation in VASP, 6 runs (8 to 16 atoms): 9 to 29 s each on 16 vCPUs (AMD EPYC, Intel Xeon).", "PBEsol forces on displaced atoms in VASP, 2 runs (8 to 16 atoms): 58 to 86 s each on 16 vCPUs (AMD EPYC).", "r²SCAN+rVV10 relaxation in VASP, 3 runs (8 to 16 atoms): 81 to 439 s each on 16 vCPUs (AMD EPYC, Intel Xeon).", "PBEsol permittivity and Born charges by perturbation theory in VASP, 3 runs (8 to 16 atoms): 90 to 230 s each on 16 vCPUs (AMD EPYC, Intel Xeon).", "r²SCAN+rVV10 forces on displaced atoms in VASP, 2 runs (8 to 16 atoms): 251 to 383 s each on 16 vCPUs (AMD EPYC).", "r²SCAN+rVV10 forces on a crystal that slides across the grid in VASP (8 atoms): 73 s on 16 vCPUs (Intel Xeon).", "r²SCAN+rVV10 relaxation under constant forces in VASP (8 atoms): 171 s on 16 vCPUs (AMD EPYC).", "r²SCAN+rVV10 levels on a fine mesh in VASP (8 atoms): 167 s on 16 vCPUs (AMD EPYC).", "PBEsol relaxation under constant forces in VASP (8 atoms): 17 s on 16 vCPUs (Intel Xeon).", "PBEsol levels on a fine mesh in VASP, 4 runs (8 to 16 atoms): 38 to 85 s each on 16 vCPUs (AMD EPYC, Intel Xeon).", "LDA relaxation in VASP, 3 runs (8 to 16 atoms): 22 to 38 s each on 16 vCPUs (AMD EPYC, Intel Xeon).", "LDA forces on displaced atoms in VASP, 2 runs (8 to 16 atoms): 42 to 58 s each on 16 vCPUs (AMD EPYC).", "LDA permittivity and Born charges by perturbation theory in VASP (8 atoms): 59 s on 16 vCPUs (AMD EPYC).", "LDA relaxation under constant forces in VASP (8 atoms): 20 s on 16 vCPUs (Intel Xeon).", "LDA levels on a fine mesh in VASP (8 atoms): 47 s on 16 vCPUs (Intel Xeon).", "HSE06 single point in VASP, 3 runs (8 to 16 atoms): 86 to 140 s each on 32 vCPUs (AMD EPYC, Intel Xeon).", "dielectric-dependent hybrid single point in VASP (8 atoms): 62 s on 32 vCPUs (Intel Xeon).", "r²SCAN+rVV10 permittivity and Born charges in finite fields in VASP (8 atoms): 361 s on 32 vCPUs (Intel Xeon).", "PBEsol levels corrected by G₀W₀ in VASP (4 atoms): 777 s on 32 vCPUs (Intel Xeon)."]}